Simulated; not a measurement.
{"formula": "Y2OSe2", "space_group": "Ibam", "property": "Bader charges", "method": {"name": "r²SCAN, with Bader's analysis of the density", "program": "our DFT code", "known_error": "In our tests on over 100 crystals, our DFT code's and VASP's mean charges of an element differed by 0.01 e in the median, and by about 0.3 e at most, in perchlorates, where our DFT code's match a calculation with all the electrons."}, "notes": ["A Bader charge is not an oxidation state: in a salt it's usually smaller, and in an alloy it also counts how the atoms share the space.", "Our own script averages the atoms' charges, and gives any maximum of the density on a bond between two like atoms of a non-metal or metalloid to those atoms."], "caution": "The crystal's structure or ground state is in some doubt; see the notes after the results.", "structure": {"cell": {"a": 6.775, "b": 11.009, "c": 5.717}, "sites": [["Y", "8j", 0.205, 0.0991, 0], ["O", "4a", 0, 0, 0.25], ["Se", "8j", 0.1436, 0.3549, 0]], "relaxed_in": "r²SCAN", "starting_structure": "a calculated one from the Alexandria database"}, "values": {"mean_charges_e": {"Y": 2.07, "O": -1.44, "Se": -1.35}, "mean_basin_volumes_Å3": {"Y": 14.4, "O": 13.7, "Se": 32.0}}, "ground_state": {"method": "r²SCAN", "program": "our DFT code", "energy_above_hull_meV_per_atom": 58, "magnetic_order": "none"}, "notes_on_the_results": {"notes": ["The remaining notes are on the crystal's structure and ground state.", "Another structure of this formula, one built by analogy with a form of Gd₂OSe₂, in space group Pnma, lies 44 meV per atom below the crystal.", "At its size, the gap in r²SCAN is typically 20 to 40% too narrow, by our tests, and can be under half the real one."]}, "run_times": {"this_property": ["Our DFT code, r²SCAN single point with Bader charges (10 atoms, 200 k-points): 23 s on 4 vCPUs (AMD EPYC)."]}}